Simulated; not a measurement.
{"formula": "Co3OF5", "space_group": "P-1", "property": "band gap and magnetic moments under pressure", "method": {"name": "r²SCAN+U (U = 2.3 eV on Co), from cells of slightly less and more volume with the shape and atoms relaxed, at 0 K", "program": "dft", "known_error": "In our tests of r²SCAN on nine mostly stiff crystals without moments, the gap's dE/d ln V was on average 1.0 eV from the measured one and its dE/dP 7 meV per GPa, though a soft crystal's error per GPa can be many times that, and those tests say nothing of a magnet's slopes."}, "notes": ["The remaining notes are on the crystal's structure and ground state.", "In our tests on five chlorides and bromides, the gap in r²SCAN with a U was up to 1.5 eV too narrow. We have tested no fluoride, whose gap may be several eV too narrow.", "r²SCAN+U can choose the wrong magnetic order, or give one to a crystal that really has none."], "structure": {"cell": {"a": 4.669, "b": 5.596, "c": 7.786, "alpha": 87.65, "beta": 88.68, "gamma": 88.23}, "sites": [["Co", "1a", 0, 0, 0], ["Co", "1e", 0.5, 0.5, 0], ["Co", "2i", 0.0124, 0.3242, 0.6639], ["Co", "2i", 0.4706, 0.8538, 0.6782], ["O", "2i", 0.2045, 0.0337, 0.7697], ["F", "2i", 0.1958, 0.6992, 0.103], ["F", "2i", 0.2098, 0.3617, 0.4268], ["F", "2i", 0.3016, 0.2036, 0.1066], ["F", "2i", 0.3077, 0.5388, 0.7621], ["F", "2i", 0.307, 0.8685, 0.4364]], "relaxed_in": "r²SCAN+U (U = 2.3 eV on Co)", "starting_structure": "a calculated one from the Materials Project"}, "values": {"gap_slope_with_pressure_meV_per_GPa": -27.2, "gap_slope_with_log_volume_eV": 3.28, "least_direct_gap_slope_with_log_volume_eV": 3.55, "log_moment_slope_with_log_volume": 0.18, "hydrostatic_bulk_modulus_GPa": 121}, "ground_state": {"method": "r²SCAN+U", "program": "dft", "energy_above_hull_meV_per_atom": 49, "band_gap_eV": 1.35, "magnetic_order": "ferrimagnetic"}, "notes_on_the_results": {"notes": ["With 2% less and more volume (steps of 0.02 in ln V), and the shape and atoms relaxed, in the same magnetic order, the pressure changes by +2.53 and −2.30 GPa, which is a bulk modulus of 121 GPa. Each 1% of volume changes a by 0.42%, b by 0.32% and c by 0.27%, and the angles too.", "The r²SCAN+U gap changes by −65 meV when squeezed and by +67 meV when stretched, so dE/d ln V is 3.28 eV and dE/dP is −27.2 meV per GPa.", "The least direct gap changes by −72 meV when squeezed and by +70 meV when stretched, so its dE/d ln V is 3.55 eV and its dE/dP is −29.4 meV per GPa.", "The integral of the spin density's size, which is 1.04 μB per atom, changes by −0.36% when squeezed and by +0.34% when stretched, so d ln m/d ln V is 0.18. The net moment doesn't change.", "The remaining notes are on the crystal's structure and ground state.", "Another structure of this formula, one from the Materials Project in space group Pmn2_1, lies 6 meV per atom below the crystal."]}, "run_times": {"this_property": ["r²SCAN+U relaxation in a fixed cell, 11 runs (18 atoms, 192 k-points, spin-polarised): from 70 s (2 steps) to 4.5 min (4 steps) on 16 vCPUs, summing to 29 min.", "r²SCAN+U single point with band energies, 3 runs (18 atoms, 192 k-points, spin-polarised): from 52 s (bands at 98 k-points) to 69 s (bands at 97 k-points) on 16 vCPUs (Intel Xeon), summing to 3.1 min.", "Together these used 8.5 vCPU-hours."]}}